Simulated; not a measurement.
{"material": "amorphous SiO₂/largely crystalline HfO₂ with an oxide layer of 50% Eu and 50% Rb", "family": "dipole layers between amorphous silica and largely crystalline hafnia", "design": {"dopant": "Eu", "codopant": "Rb", "share": 50}, "added_cations_1e14_per_cm2": {"Eu": 3.63, "Rb": 3.63}, "method": "Learned potentials made this structure. NEP89 quenched the two films, and PET-MAD relaxed them, and then, with every mass set to 25 u, melted the middle of the stack at 5000 K, held it at 3200 K for 4.5 ps, cooled it to 1400 K in 9 ps and then to 100 K, and relaxed it. r²SCAN in VASP at 420 eV (PAW, Γ point, dipole correction) then relaxed it for up to 12 steps, towards 0.12 eV/Å. Atoms tagged 0 stayed where the potentials put them, and those tagged 2 moved as one body. A threshold shift is the vacuum step of a blank, which is the same stack with a layer of HfO₂, less this stack's. The learned potential is poor for open 4f shells, so it melted Y in place of Eu, and only the DFT relaxation tells the two apart. There Eu is trivalent, with its 4f electrons held in the core, so their levels are left out of the gap. Our DFT code has no PAW file of Eu, Gd or Yb with 4f in the core, so VASP calculated these cells. The undoped ones are our DFT code's.", "check_against_measurements": "This method missed its check: for six elements, differences between mean shifts were 0.32 V off, where 0.25 was allowed and predicting no change gives 0.44. That supports a large change's direction, and not its size. The other quantities are unchecked. No measured shift was compared for Eu. No measured shift was compared for Rb.", "limits": "There is no silicon channel, gate metal or fixed charge, and the layer was put at the interface by hand. The potentials have no explicit long-range electrostatics. PET-MAD's energies favour large dipoles more than r²SCAN's do, so it probably exaggerates differences between layers. The slab's free faces can set its gap. The melt's height is fixed by an assumed volume for each oxide, which the added thickness mostly repeats.", "note": "This is one small glass. Its step scatters from glass to glass by 0.6 to 1.2 V, depending on the layer, so only the mean of many is a prediction. A state's shares are of its weight inside VASP's PAW spheres, and another division would give other shares.", "zero_of_the_shifts": "The blank only adds HfO₂ to HfO₂, which should shift nothing, yet its vacuum step lies 0.26 ± 0.05 V from that of the stack with no layer, for an unknown cause. So the zero of these shifts is unsure by about that much, and those from the blank were mostly more negative than the measured ones.", "threshold_shift_of_all_cells_V": {"mean": -1.35, "standard_error": 0.097, "cells": 124, "mean_from_the_stack_with_no_layer": -1.085}, "r2SCAN": {"vacuum_step_hafnia_less_silica_eV": 0.29, "slab_gap_eV": 3.392, "highest_filled_state_shares": {"Si": 0.0, "O": 0.9, "Hf": 0.04, "Eu": 0.04, "Rb": 0.01}, "lowest_empty_state_shares": {"Si": 0.38, "O": 0.56, "Hf": 0.0, "Eu": 0.02, "Rb": 0.04}, "threshold_shift_V": -2.692, "largest_force_left_eV_per_angstrom": 0.082, "dopants": {"Eu": {"effective_coordination_number": 5.04, "oxygen_bond_angstrom": 2.299, "share_of_its_oxygens_on_Si": 0.25, "share_of_its_oxygens_on_Hf": 0.75}, "Rb": {"effective_coordination_number": 6.03, "oxygen_bond_angstrom": 2.983, "share_of_its_oxygens_on_Si": 0.83, "share_of_its_oxygens_on_Hf": 0.17}}, "Si_O_Si_bridges": 46, "oxygens_on_one_Si": 5, "O_O_bonds": 0}, "structure_from_the_learned_potentials": {"cell_angstrom": [10.5, 10.5, 29.0], "elements": "Si O O O O O Si Si Si O O Si O O O O Si O Si O O Si Si O O O Si O O Si O O Si Si O Si O Si O O Si Si Si O O O O O Si O O O O O O O O O Si O O O Si O Si O Si O O O Si O Hf Hf Hf O O O O O O O O O O O O Hf Hf Hf O O Hf Hf Hf O Hf Hf O Hf Hf O O O O O Hf O O O Hf Hf O Hf O O O Hf O Hf O O O O O O O O Hf O O O O O O Hf Hf Hf O Hf O O O O Eu O Rb O Rb O O Eu O Rb Rb O Eu Eu O O", "tags": "1110001011101001010110000001010001111000110010010101001010110110100101012222112221122111111211222121212111221111211122122111122222122121222111221111111111111111", "positions_angstrom": [[8.675, 5.561, 11.248], [9.046, 5.183, 9.679], [5.366, 2.961, 12.292], [1.648, 9.165, 5.466], [3.771, 7.743, 5.088], [7.476, 1.032, 5.729], [1.772, 2.264, 12.719], [8.667, 5.42, 8.142], [8.65, 9.642, 13.474], [9.188, 3.263, 14.304], [6.789, 2.891, 10.098], [5.131, 8.196, 5.875], [7.193, 4.889, 11.636], [7.151, 5.95, 8.023], [3.136, 3.356, 7.032], [4.505, 8.632, 14.105], [9.757, 3.975, 6.12], [9.026, 1.956, 11.851], [4.71, 3.02, 7.004], [3.18, 1.502, 12.566], [2.233, 4.456, 9.098], [0.182, 9.459, 6.082], [2.316, 7.725, 5.785], [6.136, 0.165, 7.752], [9.752, 8.157, 5.745], [8.655, 4.036, 7.309], [6.038, 0.501, 6.192], [5.014, 0.974, 10.53], [9.465, 2.635, 5.315], [1.055, 4.37, 11.918], [4.958, 1.707, 6.066], [1.26, 6.576, 5.365], [10.224, 6.617, 5.93], [4.781, 1.435, 12.091], [2.118, 5.487, 11.376], [6.019, 3.892, 11.086], [9.661, 8.906, 14.506], [5.891, 5.716, 7.034], [1.317, 1.88, 8.333], [0.708, 3.971, 6.837], [6.112, 1.512, 9.316], [3.193, 5.33, 10.126], [0.189, 0.71, 8.492], [9.818, 6.382, 7.501], [6.086, 9.885, 15.704], [0.458, 9.828, 7.658], [9.933, 0.17, 5.366], [0.589, 1.432, 13.512], [9.016, 1.282, 6.083], [1.219, 2.859, 11.272], [6.062, 6.858, 5.86], [10.242, 0.416, 10.004], [9.345, 1.273, 7.703], [4.539, 5.926, 7.925], [3.367, 6.986, 9.753], [2.402, 7.455, 7.395], [8.937, 9.845, 11.872], [9.585, 5.311, 5.192], [9.422, 1.958, 13.451], [4.654, 4.764, 10.586], [4.741, 8.423, 7.446], [5.518, 0.417, 13.109], [8.84, 0.658, 10.871], [5.104, 2.772, 8.548], [5.747, 9.639, 14.138], [5.697, 9.625, 5.369], [1.774, 3.389, 7.902], [10.053, 4.918, 12.003], [5.662, 4.224, 6.434], [8.658, 7.1, 11.475], [3.788, 7.325, 8.202], [7.524, 0.592, 9.94], [4.368, 4.564, 23.472], [7.868, 9.817, 23.49], [6.118, 1.9, 22.375], [7.868, 0.785, 22.098], [2.658, 7.44, 20.221], [9.766, 1.447, 16.53], [6.119, 8.522, 23.859], [4.369, 3.311, 21.887], [7.872, 8.566, 21.905], [0.086, 4.268, 17.801], [0.852, 7.06, 18.391], [6.116, 5.712, 23.904], [6.114, 0.466, 23.911], [7.825, 2.234, 18.182], [6.139, 2.15, 20.221], [2.787, 6.31, 18.337], [4.365, 8.874, 19.872], [6.119, 6.19, 18.482], [6.121, 7.434, 20.227], [4.368, 0.784, 22.09], [9.565, 6.066, 18.418], [0.76, 3.424, 19.668], [4.367, 9.818, 23.487], [0.867, 0.785, 22.091], [0.868, 4.566, 23.477], [7.818, 3.596, 19.793], [4.37, 8.564, 21.903], [6.178, 0.879, 18.636], [7.866, 4.564, 23.475], [7.747, 4.845, 18.092], [2.618, 0.468, 23.908], [6.153, 9.998, 20.14], [0.163, 9.654, 17.81], [2.421, 4.614, 19.522], [2.619, 7.154, 22.384], [9.614, 3.272, 23.85], [9.534, 2.139, 20.18], [0.975, 1.758, 18.467], [4.303, 3.586, 19.692], [0.752, 8.669, 19.684], [9.621, 8.525, 23.86], [7.892, 8.83, 19.858], [9.568, 4.688, 20.029], [2.496, 9.891, 19.632], [7.868, 6.04, 22.092], [9.617, 1.903, 22.379], [7.907, 7.464, 18.362], [9.619, 7.155, 22.385], [2.62, 5.713, 23.905], [6.07, 6.974, 16.503], [4.597, 10.133, 18.181], [9.626, 9.942, 20.086], [2.746, 2.176, 20.224], [2.619, 3.273, 23.843], [0.863, 3.312, 21.893], [9.619, 0.468, 23.912], [2.618, 1.901, 22.373], [7.867, 3.312, 21.89], [9.59, 7.412, 20.232], [9.618, 5.713, 23.905], [0.869, 6.037, 22.091], [7.797, 10.13, 18.164], [0.868, 8.563, 21.903], [9.548, 0.823, 18.51], [0.868, 9.819, 23.486], [6.118, 7.155, 22.383], [6.117, 3.27, 23.844], [2.821, 0.897, 18.328], [4.409, 7.571, 18.381], [6.076, 4.685, 20.008], [4.369, 6.037, 22.086], [2.618, 8.525, 23.857], [0.497, 10.416, 15.791], [7.182, 8.934, 13.608], [6.396, 8.469, 10.736], [8.63, 0.675, 14.064], [0.362, 7.912, 10.089], [2.546, 0.039, 16.487], [9.194, 6.305, 16.404], [4.192, 8.635, 16.34], [1.739, 3.818, 13.36], [0.717, 6.407, 14.669], [4.672, 5.084, 15.024], [4.45, 5.006, 18.099], [7.854, 8.068, 16.24], [9.0, 3.537, 16.495], [4.468, 2.176, 18.197], [2.824, 6.875, 16.43]]}, "structure_after_r2SCAN": {"cell_angstrom": [10.5, 10.5, 29.0], "elements": "Si O O O O O Si Si Si O O Si O O O O Si O Si O O Si Si O O O Si O O Si O O Si Si O Si O Si O O Si Si Si O O O O O Si O O O O O O O O O Si O O O Si O Si O Si O O O Si O Hf Hf Hf O O O O O O O O O O O O Hf Hf Hf O O Hf Hf Hf O Hf Hf O Hf Hf O O O O O Hf O O O Hf Hf O Hf O O O Hf O Hf O O O O O O O O Hf O O O O O O Hf Hf Hf O Hf O O O O Eu O Rb O Rb O O Eu O Rb Rb O Eu Eu O O", "tags": "1110001011101001010110000001010001111000110010010101001010110110100101012222112221122111111211222121212111221111211122122111122222122121222111221111111111111111", "positions_angstrom": [[8.645, 5.5, 11.266], [9.03, 5.208, 9.679], [5.238, 2.9, 12.164], [1.648, 9.165, 5.466], [3.771, 7.743, 5.088], [7.476, 1.032, 5.729], [1.674, 2.147, 12.573], [8.667, 5.42, 8.142], [8.485, 9.443, 13.271], [9.049, 3.148, 14.063], [6.779, 2.794, 10.068], [5.131, 8.196, 5.875], [7.178, 4.789, 11.594], [7.151, 5.95, 8.023], [3.136, 3.356, 7.032], [4.289, 8.596, 13.794], [9.757, 3.975, 6.12], [8.913, 1.842, 11.698], [4.71, 3.02, 7.004], [3.072, 1.383, 12.373], [2.229, 4.462, 9.081], [0.182, 9.459, 6.082], [2.316, 7.725, 5.785], [6.136, 0.165, 7.752], [9.752, 8.157, 5.745], [8.655, 4.036, 7.309], [6.038, 0.501, 6.192], [4.943, 0.89, 10.403], [9.465, 2.635, 5.315], [1.042, 4.308, 11.865], [4.958, 1.707, 6.066], [1.26, 6.576, 5.365], [10.224, 6.617, 5.93], [4.68, 1.37, 11.951], [2.133, 5.423, 11.377], [5.992, 3.824, 11.021], [9.455, 8.645, 14.27], [5.891, 5.716, 7.034], [1.317, 1.88, 8.333], [0.708, 3.971, 6.837], [6.09, 1.432, 9.255], [3.195, 5.319, 10.12], [0.189, 0.71, 8.492], [9.818, 6.382, 7.501], [5.813, 9.798, 15.522], [0.458, 9.828, 7.658], [9.933, 0.17, 5.366], [0.474, 1.31, 13.306], [9.016, 1.282, 6.083], [1.157, 2.825, 11.144], [6.062, 6.858, 5.86], [10.218, 0.352, 9.972], [9.345, 1.273, 7.703], [4.539, 5.926, 7.925], [3.359, 6.978, 9.746], [2.402, 7.455, 7.395], [8.798, 9.686, 11.68], [9.585, 5.311, 5.192], [9.31, 1.814, 13.284], [4.675, 4.769, 10.515], [4.741, 8.423, 7.446], [5.431, 0.396, 12.98], [8.759, 0.538, 10.753], [5.104, 2.772, 8.548], [5.542, 9.57, 13.953], [5.697, 9.625, 5.369], [1.774, 3.389, 7.902], [10.05, 4.87, 11.958], [5.662, 4.224, 6.434], [8.591, 7.028, 11.571], [3.788, 7.325, 8.202], [7.466, 0.49, 9.813], [3.96, 4.419, 23.184], [7.46, 9.672, 23.202], [5.71, 1.755, 22.087], [7.46, 0.64, 21.81], [2.261, 7.284, 19.946], [9.365, 1.308, 16.318], [5.712, 8.377, 23.571], [3.961, 3.166, 21.599], [7.464, 8.421, 21.617], [-0.272, 4.107, 17.589], [0.451, 6.886, 18.153], [5.708, 5.567, 23.617], [5.707, 0.321, 23.623], [7.416, 2.065, 17.943], [5.732, 2.004, 19.949], [2.386, 6.152, 18.122], [3.976, 8.716, 19.609], [5.718, 6.034, 18.251], [5.718, 7.291, 19.954], [3.96, 0.639, 21.802], [9.173, 5.898, 18.235], [0.377, 3.244, 19.408], [3.959, 9.674, 23.199], [0.46, 0.64, 21.803], [0.46, 4.421, 23.189], [7.406, 3.43, 19.542], [3.962, 8.419, 21.616], [5.788, 0.716, 18.383], [7.458, 4.419, 23.188], [7.345, 4.696, 17.883], [2.21, 0.323, 23.62], [5.762, 9.844, 19.871], [-0.249, 9.462, 17.575], [2.026, 4.452, 19.274], [2.212, 7.009, 22.096], [9.206, 3.127, 23.562], [9.136, 1.992, 19.901], [0.586, 1.565, 18.22], [3.911, 3.432, 19.434], [0.352, 8.516, 19.43], [9.213, 8.38, 23.573], [7.499, 8.682, 19.597], [9.167, 4.523, 19.784], [2.096, 9.717, 19.359], [7.46, 5.895, 21.804], [9.209, 1.758, 22.091], [7.518, 7.278, 18.135], [9.211, 7.01, 22.097], [2.212, 5.568, 23.617], [5.692, 6.79, 16.257], [4.201, 9.983, 17.946], [9.231, 9.786, 19.83], [2.357, 2.02, 19.939], [2.211, 3.128, 23.555], [0.455, 3.167, 21.605], [9.211, 0.323, 23.624], [2.21, 1.756, 22.086], [7.459, 3.168, 21.602], [9.192, 7.262, 19.963], [9.21, 5.568, 23.617], [0.462, 5.892, 21.803], [7.413, 9.965, 17.924], [0.46, 8.418, 21.615], [9.14, 0.672, 18.267], [0.46, 9.674, 23.198], [5.711, 7.01, 22.096], [5.709, 3.125, 23.556], [2.446, 0.75, 18.112], [4.016, 7.403, 18.131], [5.668, 4.536, 19.747], [3.961, 5.892, 21.798], [2.21, 8.38, 23.569], [0.153, 10.258, 15.577], [6.973, 8.85, 13.426], [6.28, 8.274, 10.694], [8.576, 0.48, 13.87], [0.358, 7.917, 10.278], [2.223, -0.084, 16.251], [8.806, 6.046, 16.187], [3.817, 8.502, 16.082], [1.693, 3.672, 13.283], [0.352, 6.175, 14.57], [4.169, 4.771, 14.989], [4.047, 4.854, 17.86], [7.531, 7.888, 16.001], [8.602, 3.446, 16.26], [4.084, 2.025, 17.94], [2.439, 6.701, 16.199]]}, "run_times": ["melt and quench of 2 cells with the learned potential PET-MAD, 64 runs (160 atoms): 1,997 to 6,272 s each on 4 vCPUs (AMD EPYC, Intel Xeon).", "r²SCAN relaxation in VASP, 124 runs (160 atoms): 859 to 5,820 s each on 16 vCPUs (AMD EPYC, Intel Xeon).", "HSE06 single point in VASP, 4 runs (160 atoms): 1,174 to 1,704 s each on 16 vCPUs (AMD EPYC).", "r²SCAN relaxation in VASP, with no result as it passed its time limit: 24,004 s on 16 vCPUs (AMD EPYC)."]}